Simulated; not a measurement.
{"formula": "YMg11In", "space_group": "C2/m", "property": "relaxed structure and formation energy", "method": {"name": "r²SCAN", "program": "dft", "known_error": "On alloys and other crystals with few anions or none in our tests, it missed measured formation enthalpies by 0.05 eV per atom and volumes by 1.5% on average. Its competing phases and elements may have used any of our builds. Put on one zero, their energies agreed within 0.13 meV per atom in nine of ten, but about one magnetic run in fifty ended in another state."}, "notes": ["A learned potential took the relaxation's first steps, and DFT finished it. No distortion of lower symmetry was looked for, except any that an order of spins or orbitals brings, so the crystal may be unstable against one.", "The hull is built from a list of measured and predicted phases of these elements, in the same method. Most of those were relaxed by a learned potential and then loosely by DFT, which in a few left the potential's cell as it was.", "In our tests the cohesive energies of 22 transition metals missed by 0.4 eV per atom on average, and a compound carries its elements' errors in proportion.", "The states at the Fermi level are averaged over about 0.1 eV.", "A label such as Mg1 counts that element's sites, in the structure's order.", "The formation energy is relative to hcp Y (ferromagnetic in r²SCAN, unlike the real metal; the moments lower that metal by about 40 meV per Y atom), hcp Mg and tetragonal In.", "Our list of phases has no other structure of this formula, so none was compared."], "structure": {"cell": {"a": 5.839, "b": 14.469, "c": 7.727, "beta": 111.49}, "sites": [["Y", "2a", 0, 0, 0], ["Mg", "2c", 0, 0, 0.5], ["Mg", "4e", 0.25, 0.25, 0], ["Mg", "8j", 0.1078, 0.3949, 0.211], ["Mg", "8j", 0.1728, 0.1759, 0.3524], ["In", "2d", 0, 0.5, 0.5]], "relaxed_in": "r²SCAN", "before_relaxation": {"source": "a calculated one from the Alexandria database", "space_group": "C2/m", "cell": {"a": 5.915, "b": 14.461, "c": 7.743, "beta": 111.6}, "sites": [["Y", "2a", 0, 0, 0], ["Mg", "2c", 0, 0, 0.5], ["Mg", "4e", 0.25, 0.25, 0], ["Mg", "8j", 0.1088, 0.3948, 0.2103], ["Mg", "8j", 0.1707, 0.1756, 0.3506], ["In", "2d", 0, 0.5, 0.5]]}}, "values": {"formation_energy_eV_per_atom": -0.069, "energy_above_hull_meV_per_atom": 52, "cohesive_energy_eV_per_atom": 2.02, "band_gap_eV": 0.0, "states_at_fermi_level_per_eV_per_atom": 0.34, "unenhanced_sommerfeld_coefficient_mJ_per_K2_per_mol_of_atoms": 0.8, "density_g_per_cm3": 2.58, "volume_Å3_per_atom": 23.37, "magnetic_order": "none", "dimensions_of_bonding": 3, "is_polar": false, "nearest_neighbours_Å": {"Mg–In": 2.92, "Mg–Mg": 2.92, "Y–Mg": 3.59}, "neighbours": {"Y": "18 Mg at 3.59 to 3.90 Å and 2 In at 3.90 Å", "Mg1": "2 In at 2.92 Å, 8 Mg (4 at 2.97 and 4 at 3.10 Å) and 2 Y at 3.86 Å [icosahedron]", "Mg2": "10 Mg at 2.92 to 3.12 Å and 2 Y at 3.90 Å [icosahedron]", "Mg3": "1 In at 2.95 Å, 9 Mg at 2.96 to 3.33 Å and 2 Y at 3.60 and 3.65 Å [distorted icosahedron]", "Mg4": "12 Mg at 3.02 to 3.66 Å, 1 In at 3.14 Å and 1 Y at 3.59 Å", "In": "10 Mg (2 at 2.92, 4 at 2.95 and 4 at 3.14 Å) and 2 Y at 3.90 Å [icosahedron]"}, "lowest_mixture_of_other_formulas": [{"formula": "Mg", "share_of_atoms": 0.769}, {"formula": "YMgIn", "space_group": "P-62m", "share_of_atoms": 0.231, "formation_energy_eV_per_atom": -0.524, "structure_is_from": "the Materials Project"}], "energy_above_that_mixture_meV_per_atom": 52}, "notes_on_the_results": {"notes": ["No lower state came from starting with parallel or opposed spins."]}, "run_times": {"relaxation_and_ground_state": ["The learned potential PET-MAD, first guess at the structure, which DFT may not use (13 atoms): 11 s on 4 vCPUs (AMD EPYC).", "r²SCAN single point, 4 runs (13 atoms): from 13 s (120 k-points, light settings) to 27 s (144 k-points, light settings) on 4 vCPUs, summing to 80 s.", "r²SCAN single point, 8 runs: from 7 s (26 atoms, 80 k-points, spin-polarised, light settings) to 19 s (26 atoms, 72 k-points, spin-polarised, light settings) on 16 vCPUs (AMD EPYC), summing to 93 s.", "r²SCAN relaxation, 2 runs (13 atoms, 4 steps): 28 s (375 k-points) and 29 s (160 k-points) on 16 vCPUs (Intel Xeon).", "r²SCAN single point with band energies (13 atoms, 192 k-points, bands at 243 k-points): 15 s on 16 vCPUs (AMD EPYC).", "Together these used 50 vCPU-minutes."]}}